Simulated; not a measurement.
{"formula": "LaAlO3", "space_group": "Cmcm", "property": "point defect", "of": {"defect": "interstitial O"}, "method": {"name": "r²SCAN supercell at one k-point, searched from several starting structures in PBEsol, corrected for its size, and set against HSE06's band edges", "program": "VASP 6.6.1, with our DFT code for the band edges and the permittivity, and pydefect 0.10.1 for the correction"}, "notes": ["Charges from +2 to −2 were calculated, in a supercell of 90 atoms whose images lie 10.2 Å apart. There, at one mean-value k-point, away from Γ, VASP relaxed 18 defect structures with PBEsol, and then, with r²SCAN, the best at each charge that the defect held. A relaxation stops, often at its first step in the second functional, once it is predicted to gain under 4 meV more in the first or 8 meV in the second, and that gain is counted. One that runs out of steps may have up to 50 meV left. The size correction (after Kumagai and Oba) uses a static permittivity of 10.8 to 15.0 by axis.", "Each charge's spin was chosen at a k-point that splits degenerate levels, and in PBEsol unless another came close there, so a higher one may be the true one. Only its likeliest places were calculated, so a lower one may have been missed. Only the nearest neighbours are listed, so longer bonds may be left out.", "The remaining notes are on the crystal's structure and ground state.", "The gap in r²SCAN is typically 20 to 30% too narrow, by our tests."], "caution": "Some of these results are doubtful; see the notes after them.", "values": {"stable_charges": null, "transition_levels": null, "formation_energy_with_fermi_level_at_valence_band_top_eV": null, "formation_energy_with_fermi_level_in_mid_gap_eV": null}, "structure": {"cell": {"a": 12.304, "b": 7.095, "c": 10.177}, "sites": [["La", "4a", 0, 0, 0], ["La", "8e", 0.3292, 0, 0], ["Al", "4c", 0, 0.406, 0.25], ["Al", "8g", 0.1289, 0.7944, 0.25], ["O", "4c", 0, 0.9042, 0.25], ["O", "8f", 0, 0.3118, 0.0911], ["O", "8g", 0.1191, 0.5458, 0.25], ["O", "16h", 0.1773, 0.1565, 0.5936]], "relaxed_in": "r²SCAN", "starting_structure": "a calculated one from the Alexandria database"}, "ground_state": {"method": "r²SCAN", "program": "our DFT code", "energy_above_hull_meV_per_atom": 50, "magnetic_order": "none"}, "notes_on_the_results": {"notes": ["The band edges are HSE06's, by our DFT code, 6.1 eV apart. Aligned by the mean electrostatic potential, HSE06's valence-band top lies 0.75 eV below r²SCAN's, and its conduction-band bottom 0.31 eV above r²SCAN's, whose gap is 5.02 eV with the supercell's settings. Unless it is said below, a deep level stays put while those edges move, so its depth changes by that edge's shift.", "The defect's levels aren't settled, since at a charge of −1 a run didn't finish or didn't settle.", "The study goes on without counting those runs of the defect, so none of the numbers below is settled. As the Fermi level rises through the gap, the defect's charge goes from +1 to 0, then −2. (+1/0) lies 0.72 eV above the valence-band top and 5.36 eV below the conduction-band bottom. (0/−2) lies 2.77 eV above the valence-band top and 3.31 eV below the conduction-band bottom. It takes more than one electron at once (negative U), and there the charge −1 lies 0.44 eV higher.", "At a charge of −2, it has 2 Al at 1.82 Å, and 2 Al atoms have moved 0.9 to 1.0 Å towards it. At a charge of 0, it has 1 O at 1.49 Å and 1 Al at 1.76 Å. At a charge of +1, with one unpaired electron and 60% of the atoms' spin on one O, it has 1 O at 1.41 Å.", "Formation energy, not settled: 1.42 eV with the Fermi level in mid-gap (1.25 eV at the valence-band top and −4.66 eV at the conduction-band bottom), under the conditions of growth that favour the defect most, with a chemical potential, counted from the element at 0 K, of −1.10 eV for O, in equilibrium with O₂ gas at 1000 K and 1 bar. Under the conditions that favour it least, it costs 4.37 eV more. Where the energy is below zero, the defect would form until it had moved the Fermi level.", "At a charge of −1 the defect can capture a hole from the valence-band top, which frees 3.21 eV. Its luminescence isn't settled, since its levels aren't, so these numbers are only for information. The atoms then move, by 3.3 amu^½ Å in mass-weighted distance, and give 2.28 eV to phonons, so the emission peaks at 0.93 eV. Of that relaxation, 0.35 eV is the correction for the cell's size, mostly for the ions' polarisation beyond it. The motion and its forces are only those within the cell. By the forces that set off that motion, the phonons' mean energy is 32 meV, and so the Huang–Rhys factor is 71. That makes the band 0.64 eV wide at half its height in the cold, and 0.86 eV at 300 K. The two states' parabolas cross 0.09 eV up, which is the classical barrier to capture without light. Any error in HSE06's gap passes into these energies. This capture is at the level (0/−1), 3.21 eV above the valence-band top and 2.88 eV below the conduction-band bottom. That isn't among the levels above, since the state at a charge of −1 misses being stable by 0.44 eV where it comes nearest. In that state, with one unpaired electron and 89% of the atoms' spin on two O, it has 1 Al at 1.72 Å and 1 La at 2.30 Å, and one O atom has moved 0.9 Å away from it.", "At a charge of −1 at least one starting structure didn't settle, or rearranged the whole cell, and is left out. Much of the conduction-band bottom lies on La, whose 4f levels r²SCAN misplaces, so the defect's levels are less sure than usual.", "The remaining notes are on the crystal's structure and ground state.", "The crystal lies 50 meV per atom above another structure of this formula, a measured one (COD 1521190) in space group R-3c."], "on_the_method": {"known_error": "This sort of defect wasn't checked systematically, but donors' levels deeper than 0.1 eV were 0.4 eV from measured ones on average, and anion vacancies' 0.6 eV; formation energies were 0.5 eV off for Schottky and Frenkel pairs, nearly all in halides, and a like calculation of neutral oxygen vacancies was 0.8 eV off."}}, "run_times": {"this_property": ["Our DFT code, r²SCAN single point (30 atoms, 24 k-points): 14 s on 4 vCPUs (AMD EPYC).", "Our DFT code, HSE06 single point with band energies (30 atoms, 18 k-points, bands at 1 k-point): 3.4 min on 16 vCPUs (AMD EPYC).", "Our DFT code, r²SCAN single point with band energies (30 atoms, 48 k-points, bands at 4 k-points): 19 s on 4 vCPUs (AMD EPYC).", "Our DFT code, r²SCAN DFPT Γ-point phonons, permittivity and Born charges with their ground state (30 atoms, 24 k-points, further k-points of its own for the field's response): 66 s on 16 vCPUs (AMD EPYC).", "pydefect, finite-size charge corrections, 17 runs: 2 to 4 s each on 4 vCPUs (AMD EPYC), summing to 41 s.", "Its runs, timed or not, include those on the perfect crystal, and any on an element, but not those behind its hull of competing phases."]}}